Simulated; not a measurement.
{"formula": "SrFe2(SeO3)4", "space_group": "P2/m", "property": "orbital make-up of the electronic states", "method": {"name": "r²SCAN+U (U = 2.5 eV on Fe), with Löwdin's projections of the states", "program": "our DFT code", "known_error": "In our tests on eleven compounds of Cr to Ni, VASP's U, which acts on other orbitals than our DFT code's, gave the d states 1 to 9 points more of the valence edge, in one made the lowest empty state another band's, and moved the d states' centre up by up to 0.4 eV and the anion's p down by up to 0.6 in the five where those were compared, while another choice of orbitals often changes a share by 10 to 60% of itself."}, "notes": ["Our DFT code projects the states on free atoms' orbitals, made orthogonal by Löwdin's method, and our own script averages over energy, so counts and shares are approximate.", "A shell's centre is the mean energy of the middle 80% of its filled states, over all its element's atoms, and its marks are the means around their 10% and 90% points. Its count includes its share of the bonds, so a formally empty shell has one too.", "What a shell has below the lowest energy that is counted, as in the 2s bands of N, O and F, is left out, so its count can be short.", "Energies are from the valence-band top, and states are counted down to −12 eV. A shell may have gaps between its marks, so its centre is a mean and needn't be a level. Weight in a distant band can pull a mark far out, and the centre too.", "The U lowers the filled states of the shell that it acts on and raises the empty ones, so these figures depend on its size.", "The shares of the highest filled and the lowest empty state are means over any states that are degenerate with them. Those within 0.3 eV can differ, since a flatter band nearby can outweigh that state.", "The rest of the states lies in shells that aren't named, such as most elements' outer s, or in no orbital, as between the atoms. Most metals' empty p shells aren't projected on, so their neighbours' counts and shares take in part of that weight.", "The empty d shell of Sr is projected on for the shares, and not for the counts.", "The d shell of Sr is wide enough to take in part of the neighbours' states, so its weight in the filled states can be too high.", "These states are calculated without spin–orbit coupling, which would split Se 4p.", "The remaining notes are on the crystal's structure and ground state.", "In our tests on oxides, the gap in r²SCAN with a U missed measured ones by 0.5 eV on average, and was about as often too wide as too narrow.", "r²SCAN+U can choose the wrong magnetic order, or give one to a crystal that really has none."], "values": {"filled_shells": {"Fe 3d": {"electrons_per_atom": 5.6, "centre_eV": -5.71, "lower_mark_eV": -7.1, "upper_mark_eV": -1.8}, "Se 4p": {"electrons_per_atom": 2.1, "centre_eV": -4.68, "lower_mark_eV": -6.6, "upper_mark_eV": -1.1}, "O 2p": {"electrons_per_atom": 5.0, "centre_eV": -2.63, "lower_mark_eV": -6.4, "upper_mark_eV": -0.5}}, "shares_within_0.3_eV_of_the_valence_band_top_percent": {"O 2p": 75, "Fe 3d": 9, "Se 4p": 7, "Sr 4d": 1, "the rest": 8}, "shares_within_0.3_eV_of_the_conduction_band_bottom_percent": {"Fe 3d": 90, "O 2p": 6, "Se 4p": 3, "the rest": 1}, "shares_of_the_highest_filled_state_percent": {"O 2p": 69, "Se 4p": 11, "Fe 3d": 7, "Sr 4d": 2, "the rest": 11}, "shares_of_the_lowest_empty_state_percent": {"Fe 3d": 90, "O 2p": 4, "Se 4p": 4, "Sr 4d": 1, "the rest": 2}}, "structure": {"cell": {"a": 7.109, "b": 5.403, "c": 7.184, "beta": 91.5}, "sites": [["Sr", "1a", 0, 0, 0], ["Fe", "1c", 0, 0, 0.5], ["Fe", "1e", 0.5, 0.5, 0], ["Se", "2m", 0.4114, 0, 0.7789], ["Se", "2n", 0.2066, 0.5, 0.3909], ["O", "2m", 0.269, 0, 0.5873], ["O", "2n", 0.3942, 0.5, 0.254], ["O", "4o", 0.0727, 0.2567, 0.3063], ["O", "4o", 0.3173, 0.234, 0.9103]], "relaxed_in": "r²SCAN+U (U = 2.5 eV on Fe)", "starting_structure": "a calculated one from the Materials Project"}, "ground_state": {"method": "r²SCAN+U", "program": "our DFT code", "energy_above_hull_meV_per_atom": 5, "magnetic_order": "antiferromagnetic"}, "run_times": {"this_property": ["Our DFT code, r²SCAN+U single point with density of states, 2 runs (38 atoms, 36 k-points, 392-point k-mesh for the density of states, spin-polarised): 6.1 to 6.6 min each on 16 vCPUs (AMD EPYC).", "Of these, the runs added for the analysis of the shells (methods run: r²SCAN+U) used 98 vCPU-minutes.", "Of these, the runs added for the analysis of the band edges (methods run: r²SCAN+U) used 1.8 vCPU-hours.", "A calculation may also rest on runs that weren't added for it."]}}